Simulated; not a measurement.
{"formula": "Pt2Sb", "space_group": "Aea2", "property": "electric field gradients and quadrupole couplings", "method": {"name": "r²SCAN", "program": "dft", "known_error": "These runs use's own PAW data, which differ from the ground state's."}, "notes": ["The gradients are for atoms at rest. Vzz is the tensor's principal value of largest size. A coupling is the size of eQVzz/h, for the isotope's tabulated quadrupole moment Q (Stone, IAEA, INDC(NDS)-0833, 2021). A site's number counts its element's sites in the structure's order.", "Spin–orbit coupling is left out, which can move the gradients at and beside Pt and Sb. In our tests it moved some heavy elements' by next to nothing, and Bi's in Bi₂Se₃ by over half."], "caution": "Some of these results are doubtful; see the notes after them.", "values": {"sites": {"Pt1": {"Vzz_1e21_V_per_m2": 12.8, "asymmetry": 0.92, "Vzz_axis": "at 65° to its shortest bond (to Sb)"}, "Pt2": {"Vzz_1e21_V_per_m2": -11.4, "asymmetry": 0.45, "Vzz_axis": "at 83° to its shortest bond (to Sb)"}, "Sb": {"Vzz_1e21_V_per_m2": 10.0, "asymmetry": 0.7, "isotope": "121Sb", "quadrupole_coupling_size_MHz": 132, "highest_NQR_line_MHz": 36.6}}}, "structure": {"cell": {"a": 6.198, "b": 12.727, "c": 5.738}, "sites": [["Pt", "8b", 0.0999, 0.1274, 0], ["Pt", "8b", 0.2106, 0.4564, 0.2084], ["Sb", "8b", 0.0072, 0.3281, 0.9344]], "relaxed_in": "r²SCAN", "starting_structure": "a guess, made by putting other elements into another crystal's structure, and relaxing or resizing it with learned potentials"}, "ground_state": {"method": "r²SCAN", "program": "dft", "energy_above_hull_meV_per_atom": 5, "magnetic_order": "none"}, "notes_on_the_results": {"notes": ["By Löwdin's projections in the DFT code, Pt1's d orbitals hold 9.05 electrons, and dxy + dx²−y² − (dxz + dyz)/2 − dz² is +0.01, with z along the axis of Vzz; Pt2's d orbitals hold 9.06 electrons, and dxy + dx²−y² − (dxz + dyz)/2 − dz² is 0.00, with z along the axis of Vzz. These counts move charge from anions to cations, so they compare only between sites with like neighbours, and to about 0.03 electron. A positive imbalance makes Vzz more positive, but uneven p orbitals, which aren't counted, often outweigh it.", "The gradient at Pt1 and Pt2 is what is left of large parts that cancel.", "At Sb, a coarser mesh of k-points may change the gradient by up to a quarter, or by 0.04 × 10²¹ V/m² where it is small.", "We haven't compared a gradient at Pt1 and Pt2 with measurement, so the known error doesn't cover it.", "Where the asymmetry is near 1, Vzz's sign and axis say little."]}, "run_times": {"this_property": ["r²SCAN single point with electric field gradients (12 atoms, 864 k-points): 3.7 min on 4 vCPUs (Intel Xeon).", "r²SCAN single point with electric field gradients on a coarser k-mesh as a check (12 atoms, 384 k-points): 39 s on 4 vCPUs (Intel Xeon).", "r²SCAN single point (12 atoms, 384 k-points): 65 s on 4 vCPUs (AMD EPYC).", "Together these used 22 vCPU-minutes."]}}